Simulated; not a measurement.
{"formula": "TiMnPd4", "space_group": "C2/m", "property": "magnetocrystalline anisotropy and orbital moments", "method": {"name": "r²SCAN with spin–orbit coupling, in the projected form, by second variation, summed by tetrahedra", "program": "dft", "known_error": "On 20 ferromagnetic metals in our tests, given their measured structures and orders, it had the measured easy direction for 16 and the anisotropy constant within a factor of two for 10, but another order can reverse its sign. r²SCAN has no unique form for spins that can tilt. On 60 random magnets with small cells, in the DFT code but with smearing, older PAW data and coarser k-meshes, the spin–orbit part in its multicollinear form, which we trust less, differed from the projected form's by a median of 21%, and had the other sign for 6. In the projected form, second variation came within 10% of self-consistent runs for 56 of the 58 of those that had both."}, "notes": ["The anisotropy is for 0 K, and includes the dipolar energy. We haven't tested the orbital moments against measurements.", "An element's sites are numbered as they come in the structure.", "The remaining notes are on the crystal's structure and ground state.", "r²SCAN can give a metal moments that are too large, or that the real one lacks, and can choose the wrong order."], "values": {"anisotropy_constant_MJ_per_m3": 0.033, "anisotropy_energy_meV_per_magnetic_atom": 0.019, "easy_axis": "b", "hard_axis": "[0.35 0 1]", "direction_is_clear_of_the_k_point_error": true, "orbital_moments_μB": {"spins along b": {"Ti": 0.003, "Mn": 0.013, "Pd1": 0.003, "Pd2": 0.007}, "spins along [1 0 −0.43]": {"Ti": 0.003, "Mn": 0.016, "Pd1": 0.004, "Pd2": 0.005}}}, "structure": {"cell": {"a": 9.138, "b": 3.562, "c": 5.824, "beta": 108.89}, "sites": [["Ti", "2a", 0, 0, 0], ["Mn", "2c", 0, 0, 0.5], ["Pd", "4i", 0.3418, 0, 0.167], ["Pd", "4i", 0.3401, 0, 0.6732]], "relaxed_in": "r²SCAN", "starting_structure": "a calculated one from the Alexandria database"}, "ground_state": {"method": "r²SCAN", "program": "dft", "energy_above_hull_meV_per_atom": 88, "magnetic_order": "antiferromagnetic"}, "notes_on_the_results": {"notes": ["In the calculated order, spins are parallel out to 3.56 Å, and opposed in all of the Mn–Mn pairs at 4.90 Å and in none at 5.82 Å. The real crystal's pattern can be another.", "Spin–orbit coupling is added to the collinear state by second variation. In r²SCAN the spin moments within atomic spheres are Ti ±0.14, Mn ±4.01, Pd1 ±0.05, Pd2 ±0.07 μB.", "The easiest direction is b. Spins along [1 0 −0.43] cost 0.0186 meV per magnetic atom more, and along [0.35 0 1], the hardest, 0.0933. The barrier between the first two is K = 0.0332 MJ/m³, to within about 0.0137 from the k-points and how they are summed.", "In meV per magnetic atom, the energy along [1 0 −0.43] less that along b is made of −0.083 from spin–orbit coupling in second variation with smearing, +0.015 from removing the smearing and +0.086 from the dipolar fields between the atoms (without a sample's shape). Half the change in each element's spin–orbit energy is Ti −0.007, Mn −0.110, Pd +0.027. That splits what two elements cause together equally between them, and would add up to the first part if second order were exact.", "Orbital moments are means over a site's atoms, projected on orthogonalised (Löwdin) atomic orbitals, in second variation, and positive where parallel to the atom's spin.", "The dipolar part is summed over the spin density of the run without spin–orbit coupling. It leaves out each atom's field on itself, taking an atom to be all the points that lie nearest to it. With touching spheres as the atoms, it would be +0.084 meV per magnetic atom, in place of +0.086.", "In its projected form, r²SCAN sees the spin density only along the direction that is being tested, so a tilt of the spins away from that direction has no exchange field.", "The finest k-mesh has 2,016 points. The directions' energies are summed on it by tetrahedra, which have no smearing but converge more slowly with the k-mesh. The density, the spin and orbital moments and the elements' shares have a Gaussian smearing of 0.1 eV. The PAW data and the cutoff, of 528 eV, are the defaults of the DFT code."]}, "run_times": {"this_property": ["r²SCAN single point (12 atoms, 252 k-points, spin-polarised): 21 s on 8 vCPUs (Intel Xeon).", "NumPy and SciPy, dipolar sum over the spin density: 4 s on 8 vCPUs (Intel Xeon).", "r²SCAN single point with force-theorem magnetic anisotropy, continued from the converged state (12 atoms, 252 k-points, 2,016-point k-mesh for the non-self-consistent bands, spin-polarised): 8.6 min on 8 vCPUs (Intel Xeon).", "Together these used 72 vCPU-minutes."]}}